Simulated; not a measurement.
{"defect": "interstitial O", "place": "1.3 Å from the electrode's outer plane at interface 2", "stack": "monoclinic HfO₂(001) between TiN(111) electrodes", "series": ["Interstitial O, in a stack of monoclinic HfO₂(001) between TiN(111) electrodes, by its depth", "Interstitial O at the interface, for monoclinic HfO₂ between electrodes, by the electrode", "Interstitials at interface 2, in a stack of monoclinic HfO₂(001) between TiN(111) electrodes, by the element"], "model": "The clean cell has 356 atoms and an area of 159 Å², with sides of 15.3 and 10.4 Å. It repeats the electrode and the oxide with no vacuum, so it's a shorted capacitor with two interfaces, whose outer planes of metal are 18.3 Å apart. The electrode is 7 atomic planes of rock-salt TiN(111), ending in Ti. It's strained by +2.5% and 0.0% in the plane, to fit the oxide, which has r²SCAN's lattice. The oxide has its exact formula, with no further oxygen for the electrode. From interface 1 to 2, its planes of 12 cations have 12, 24, 24, 24, 24, 24 and 12 O atoms before, between and after them. The learned potential PET-MAD annealed its faces from 2200 K, with springs that kept the electrode whole and the layers from mixing. r²SCAN took the lowest of 3 such stacks, tried 28 local disturbances on it (none of the last round lowered it by over 0.06 eV), and relaxed its atoms and period. It is one model, and a real interface has many structures.", "method": "Plane-wave PAW DFT, with waves that fade out about a cutoff of 510 eV and end at 561, a shifted 2×2×1 k-mesh and 0.2 eV of Gaussian smearing, extrapolated to none. The meta-GGA r²SCAN relaxed all the atoms. The screened hybrid HSE06, the meta-GGA LAK and the GGA PBEsol are single points on its structures. Each functional's last run had a search for lower electronic states, and a free spin unless a note says otherwise. A hybrid gives the oxide the widest gap of these, and is the least suited to the metal. The learned potential PET-MAD tried it in 14 voids of this region, and relaxed 26 more starts around the best. r²SCAN relaxed 5 of the resulting forms. Before r²SCAN's lowest form was chosen, another learned potential relaxed 64 distortions of the best so far, and r²SCAN relaxed 3 of the new forms that it gave. The lattice is the clean stack's. Every formation energy includes r²SCAN's step to a 4×4×1 mesh, which is +0.01 eV. The oxide's band edges are its bulk's in the same functional, lined up by the potential at its inner atoms. The cell is neutral, so any charge on the defect comes from the electrodes, whose Fermi level sets it. Every value is for this cell's 6.3 × 10¹³ defects per cm², with no correction to a lone defect. Inside the oxide that density favours smaller charges, lowers a positive defect's levels and raises a negative one's. No value has vibrations or temperature.", "known_errors": "Against 10 measured barriers for electrons, in stacks with stoichiometric interfaces, HSE06 was 1.34 eV off on average (42% of their size), mostly too low. That failed our check, as it did no better between like cases than predicting no change. Against 8 measured barriers for electrons, in stacks with oxidised interfaces, HSE06 was 0.80 eV off on average (25% of their size), mostly too low. That failed our check, as it did no better between like cases than predicting no change. A defect's shift of the barrier had the measured sign in 9 of 9 cases in HSE06, as a median over sites, though 7 of those medians were under 0.1 eV. No formation energy or size of a shift was checked. Where this model's barriers differ from a real gate's, a defect inside the oxide can take another charge there, and its energy differs by about its charge times that. In r²SCAN, doubling the cell's area (at one k-point) lowered the formation energies of charged defects inside the oxide by 0.07 to 0.21 eV in HfO₂ (four cases, averaging 3.5% of their mean size) and by 0.4 to 0.5 eV in SiO₂ (three, 23%). It moved two in amorphous Al₂O₃ by −0.1 and +0.7 eV, the second of which had rebuilt the small cell's glass, and two at an interface by up to 0.06 eV. A harder search, from other random starts, agreed within 0.02 eV in 22 of 23 sampled cases, and lowered one O vacancy in a glass by 1.4 eV (23%). Both used only PET-MAD. Further starts from another learned potential lowered 5 of 50 cases by over 0.1 eV, by a median of 0.4 eV (19%) and up to 4.8, and the method says whether this case had those. No search annealed, so a lower form can still be missed, above all in a glass.", "notes": ["In PBEsol the oxide's inner atoms hold a little charge at the Fermi level, in the tails of the electrode's states or in states of their own.", "In LAK the program warned that some Bader basins are unstable, as they can be in a metal, so those atoms' charges are less sure."], "conventions": "A formation energy exchanges atoms with O₂ molecules. Edges and peaks count from the Fermi level, and the near atoms' places from the defect, with z rising through the oxide from interface 1 to 2. The barrier runs from the Fermi level to the oxide's conduction edge. The bands' shift fades towards a far electrode because the two are shorted. The barrier's shift follows that of the bands back to the nearer interface, and a positive one raises the electrode's effective work function. A peak is one in the density of Kohn–Sham states on the oxide's atoms near the defect, between −5 and +2.8 eV, and isn't a charge transition level. An orbital of both spins that lay wholly on those atoms would count as two states.", "formation_energy_eV": {"HSE06": -5.34, "LAK": -5.56, "r²SCAN": -5.69, "PBEsol": -5.47}, "electron_barrier_of_the_clean_interface_eV": {"HSE06": 1.21, "LAK": 1.05, "r²SCAN": 0.93, "PBEsol": 0.72}, "shift_of_that_barrier_eV": {"HSE06": -0.02, "LAK": -0.02, "r²SCAN": -0.01, "PBEsol": -0.01}, "agreement_of_the_functionals": {"formation_energy": "the same sign in all, with a spread of 0.35 eV, or 6% of its mean size", "shift_of_the_barrier": "within 0.02 eV of zero in all, with a spread of 0.01 eV"}, "relaxed_structure": {"r²SCAN": {"bonds_angstrom": {"O357": {"Ti13": 2.06, "Ti16": 2.15, "Hf342": 2.18, "Ti17": 2.24, "Hf336": 2.28}}, "largest_move_of_a_host_atom_angstrom": {"within 5 Å": 0.11, "beyond": 0.07}, "near_atoms_angstrom": {"O357": [0.0, 0.0, 0.0], "Ti13": [-1.37, 0.7, 1.37], "Ti16": [0.23, -1.77, 1.19], "Hf342": [-0.64, 1.68, -1.23], "Ti17": [1.83, 0.77, 1.03], "Hf336": [1.39, -0.93, -1.55], "O346": [2.15, 0.88, -1.07], "O324": [-0.15, 0.15, -2.64], "N35": [0.24, 1.61, 2.35], "O348": [-2.87, -0.16, -0.02], "N34": [-1.32, -1.0, 2.45], "N38": [1.76, -0.93, 2.36], "O353": [-1.4, -2.76, 0.33], "Ti56": [0.25, -0.1, 3.58], "Ti14": [0.22, 3.39, 1.22], "Ti12": [-2.85, -1.83, 1.35], "O329": [-2.0, -2.3, -2.05]}}}, "other_minima_without_the_electronic_search": {"r²SCAN": [{"eV_higher": 0.19, "bonded_to": "three Ti and two Hf"}, {"eV_higher": 0.4, "bonded_to": "three Ti and two Hf"}]}, "electrons": {"HSE06": {"oxide_edges_nearest_the_defect_in_the_clean_stack_eV": {"valence": -4.47, "conduction": 1.21}, "those_edges_as_the_layer_of_defects_shifts_them_eV": {"valence": -4.48, "conduction": 1.2}, "peaks_that_it_adds_in_that_gap": "none found", "bader_electrons_gained_by_the_electrode": -0.77, "bader_charges": {"O357": -1.46, "Ti13": 1.46, "Ti16": 1.44, "Hf342": 1.7, "Ti17": 1.45, "Hf336": 2.29}, "their_changes_from_the_clean_stack": {"Ti13": 0.3, "Ti16": 0.22, "Hf342": 0.2, "Ti17": 0.15, "Hf336": 0.31}, "spin_on_the_near_atoms_muB": 0.15, "shift_of_the_oxide's_bands_eV_by_distance_from_that_interface": {"4 Å": -0.02, "7 Å": -0.01, "9 Å": -0.01, "12 Å": -0.01, "15 Å": 0.0}}, "LAK": {"oxide_edges_nearest_the_defect_in_the_clean_stack_eV": {"valence": -3.76, "conduction": 1.05}, "those_edges_as_the_layer_of_defects_shifts_them_eV": {"valence": -3.76, "conduction": 1.04}, "peaks_that_it_adds_in_that_gap": "none found", "bader_electrons_gained_by_the_electrode": -0.73, "bader_charges": {"O357": -1.44, "Ti13": 1.47, "Ti16": 1.46, "Hf342": 1.6, "Ti17": 1.44, "Hf336": 2.29}, "their_changes_from_the_clean_stack": {"Ti13": 0.3, "Ti16": 0.21, "Hf342": 0.2, "Ti17": 0.12, "Hf336": 0.34}, "spin_on_the_near_atoms_muB": 0.01, "shift_of_the_oxide's_bands_eV_by_distance_from_that_interface": {"4 Å": -0.01, "7 Å": -0.01, "9 Å": -0.01, "12 Å": 0.0, "15 Å": 0.0}}, "r²SCAN": {"oxide_edges_nearest_the_defect_in_the_clean_stack_eV": {"valence": -3.65, "conduction": 0.93}, "those_edges_as_the_layer_of_defects_shifts_them_eV": {"valence": -3.66, "conduction": 0.93}, "peaks_that_it_adds_in_that_gap": "none found", "bader_electrons_gained_by_the_electrode": -0.72, "bader_charges": {"O357": -1.42, "Ti13": 1.45, "Ti16": 1.41, "Hf342": 1.64, "Ti17": 1.42, "Hf336": 2.22}, "their_changes_from_the_clean_stack": {"Ti13": 0.28, "Ti16": 0.22, "Hf342": 0.22, "Ti17": 0.13, "Hf336": 0.31}, "spin_on_the_near_atoms_muB": 0.02, "shift_of_the_oxide's_bands_eV_by_distance_from_that_interface": {"4 Å": -0.01, "7 Å": -0.01, "9 Å": -0.01, "12 Å": 0.0, "15 Å": 0.0}}, "PBEsol": {"oxide_edges_nearest_the_defect_in_the_clean_stack_eV": {"valence": -3.26, "conduction": 0.72}, "those_edges_as_the_layer_of_defects_shifts_them_eV": {"valence": -3.26, "conduction": 0.72}, "peaks_that_it_adds_in_that_gap": "none found", "bader_electrons_gained_by_the_electrode": -0.7, "bader_charges": {"O357": -1.37, "Ti13": 1.39, "Ti16": 1.35, "Hf342": 1.63, "Ti17": 1.36, "Hf336": 2.12}, "their_changes_from_the_clean_stack": {"Ti13": 0.27, "Ti16": 0.21, "Hf342": 0.21, "Ti17": 0.15, "Hf336": 0.29}, "spin_on_the_near_atoms_muB": 0.0, "shift_of_the_oxide's_bands_eV_by_distance_from_that_interface": {"4 Å": -0.01, "7 Å": 0.0, "9 Å": 0.0, "12 Å": 0.0, "15 Å": 0.0}}}, "run_times": ["survey of an interstitial's places with the learned potential PET-MAD (357 atoms): 273 s on 16 vCPUs (AMD EPYC).", "search of the defect's forms with the learned potential PET-MAD (357 atoms): 641 s on 16 vCPUs (AMD EPYC).", "relaxation with r²SCAN, 9 runs (356 to 357 atoms): 173 to 3,586 s each on 32 vCPUs (AMD EPYC).", "single point with r²SCAN, 2 runs (356 to 357 atoms): 2,506 to 2,931 s each on 32 vCPUs (AMD EPYC).", "relaxations with a learned potential, and not DFT (357 atoms): 13 s on one shared H100.", "single point with r²SCAN, 2 runs (356 to 357 atoms): 129 to 140 s each on one H200.", "single point with HSE06, 2 runs (356 to 357 atoms): 1,529 to 3,213 s each on one H200.", "single point with LAK, 2 runs (356 to 357 atoms): 3,130 to 3,915 s each on 32 vCPUs (AMD EPYC).", "single point with PBEsol, 2 runs (356 to 357 atoms): 675 to 946 s each on 32 vCPUs (AMD EPYC)."]}